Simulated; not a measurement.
{"formula": "Mg2Rh2PdZn5", "space_group": "P4/mbm", "property": "plasma frequency and Fermi velocity", "method": {"name": "r²SCAN", "program": "The DFT code and BoltzTraP2 26.3.1", "known_error": "In our tests on 28 metals, its plasma frequencies missed the measured ones by 13% in the median and were mostly too high, most of all in the magnets Fe and FeSn, at 1.7 and 2.6 times the measured."}, "notes": ["BoltzTraP2 interpolated the bands from 1188 irreducible k-points. The sums over the Fermi surface are at 300 K, without spin–orbit coupling. The plasma frequency is Drude's, unscreened. All electrons are taken to have one mean free path λ, which isn't calculated. Correlations that make electrons heavier are left out."], "structure": {"cell": {"a": 8.903, "c": 3.892}, "sites": [["Mg", "4g", 0.1709, 0.6709, 0], ["Rh", "4g", 0.3752, 0.8752, 0], ["Pd", "2a", 0, 0, 0], ["Zn", "2c", 0, 0.5, 0.5], ["Zn", "8j", 0.0707, 0.1976, 0.5]], "relaxed_in": "r²SCAN", "starting_structure": "a calculated one from the Alexandria database"}, "values": {"plasma_frequency_eV": 4.05, "rms_fermi_velocity_1e5_m_per_s": 5.13, "resistivity_times_mean_free_path_1e-16_ohm_m2": 16.9, "lowest_plasma_frequency_eV": 3.64, "highest_plasma_frequency_eV": 4.76, "resistivity_times_mean_free_path_along_best_axis_1e-16_ohm_m2": 13.5, "resistivity_times_mean_free_path_along_worst_axis_1e-16_ohm_m2": 19.3}, "ground_state": {"method": "r²SCAN", "program": "dft", "energy_above_hull_meV_per_atom": 75, "magnetic_order": "none"}, "notes_on_the_results": {"notes": ["The plasma frequency is 3.64 eV in the ab plane and 4.76 along c, with a root mean square of 4.05. On their own k-mesh, these sums have 0.37 states per eV and atom at the Fermi level.", "The resistivity times λ is 19.3 × 10⁻¹⁶ Ω m² in the ab plane and 13.5 along c, with a harmonic mean of 16.9."]}, "run_times": {"this_property": ["r²SCAN single point with band energies, 10 runs (20 atoms, 160 k-points): from 19 s (bands at 40 k-points) to 85 s (bands at 320 k-points) on 16 vCPUs (Intel Xeon), summing to 10 min.", "BoltzTraP2, band interpolation and Boltzmann transport, 5 runs (20 atoms): from 3 s (8 bands, 40 irreducible k-points) to 13 s (9 bands, 1,188 irreducible k-points) on 4 vCPUs (AMD EPYC), summing to 37 s.", "Together these used 2.8 vCPU-hours."]}}